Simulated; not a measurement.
{"formula": "NaLiFeCl4", "space_group": "Imma", "property": "magnetic ground state among collinear orders", "method": {"name": "r²SCAN+U (U = 2.5 eV on Fe)", "program": "dft", "known_error": "On oxides and halides with a U in our tests, it told rightly whether a magnet has a net moment or is an antiferromagnet in 158 of 184, missed measured ordered moments by 0.3 μB on average, and gave an order to 10 of 11 that really have none. Its competing phases and elements may have used any of our builds. Put on one zero, their energies agreed within 0.13 meV per atom in nine of ten, but about one magnetic run in fifty ended in another state."}, "notes": ["The moments are spins alone, and a site's is that within a sphere whose radius is about 0.4 of its atom's shortest bond.", "A label such as Cl1 counts that element's sites, in the structure's order.", "In our tests on five chlorides and bromides, the gap in r²SCAN with a U was up to 1.5 eV too narrow."], "caution": "Some of these results are doubtful; see the notes after them.", "values": {"magnetic_order": "antiferromagnetic", "kind_of_order_is_decided_in_this_method": true, "net_moment_μB_per_formula_unit": 0.0, "site_moments_μB": {"Fe": [3.54, -3.54], "Cl1": [0.03, -0.03], "Cl2": [0.03, -0.03]}, "list_of_orders": [{"order": "the ground state's order (spins opposed in half of the Fe–Fe pairs at 4.58 Å and half at 4.72 Å)", "energy_meV_per_magnetic_atom": -1.0}, {"order": "spins opposed in all of the Fe–Fe pairs at 4.58 Å and none at 4.72 Å", "energy_meV_per_magnetic_atom": -1.0}, {"order": "spins opposed in half of the Fe–Fe pairs at 4.58 Å and all at 4.72 Å", "energy_meV_per_magnetic_atom": -0.9}, {"order": "spins opposed in all of the Fe–Fe pairs at 4.58 Å and half at 4.72 Å", "energy_meV_per_magnetic_atom": -0.9}, {"order": "parallel spins", "energy_meV_per_magnetic_atom": 0}]}, "structure": {"cell": {"a": 7.474, "b": 7.594, "c": 10.894}, "sites": [["Na", "4c", 0.25, 0.25, 0.25], ["Li", "4a", 0, 0, 0], ["Fe", "4e", 0, 0.25, 0.6287], ["Cl", "8h", 0, 0.0091, 0.763], ["Cl", "8i", 0.2457, 0.25, 0.9982]], "relaxed_in": "r²SCAN+U (U = 2.5 eV on Fe)", "starting_structure": "a calculated one from the Alexandria database"}, "ground_state": {"method": "r²SCAN+U", "program": "dft", "energy_above_hull_meV_per_atom": 44}, "notes_on_the_results": {"notes": ["By their coarse meshes of k-points, the list's energies can be several meV off.", "Spins are opposed in half of the Fe–Fe pairs at 4.58 Å and in half at 4.72 Å. The spins form (110) layers 2.7 Å apart, two up and two down.", "This is the lowest state found from ten collinear starts. The list's distances and energies, per Fe, are from rougher runs with fewer k-points, on the structure relaxed from parallel spins. With the full k-points, and relaxed only where that promised a gain, this state lies 1.0 meV per Fe below parallel spins. Relaxing this order promised next to no gain, so its structure is the one to which the parallel start relaxed. The list leaves out further states, from −0.8 up.", "The electrons with a U may settle in several states, and this is the lowest that a search found in this cell."]}}